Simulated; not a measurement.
{"formula": "Bi4V2O11", "space_group": "Cm", "property": "point defect", "of": {"defect": "V vacancy", "site_is_one_of": [["V", "2a", 0.0725, 0, 0.5125], ["V", "2a", 0.502, 0, 0.9422]]}, "method": {"name": "r²SCAN supercell at one k-point, searched from several starting structures in PBEsol, corrected for its size, and set against HSE06's band edges", "program": "VASP 6.6.1, with our DFT code for the band edges and the permittivity, and pydefect 0.10.1 for the correction", "known_error": "This sort of defect wasn't checked systematically, but donors' levels deeper than 0.1 eV were 0.4 eV from measured ones on average, and anion vacancies' 0.6 eV; formation energies were 0.5 eV off for Schottky and Frenkel pairs, nearly all in halides, and a like calculation of neutral oxygen vacancies was 0.8 eV off."}, "notes": ["Charges from +3 to −5 were calculated, in a supercell of 68 atoms whose images lie 9.9 Å apart. There, at one mean-value k-point, away from Γ, VASP relaxed 66 defect structures with PBEsol, and then, with r²SCAN, the best at each charge that the defect held. A relaxation stops, often at its first step in the second functional, once it is predicted to gain under 4 meV more in the first or 8 meV in the second, and that gain is counted. One that runs out of steps may have up to 50 meV left. The size correction (after Kumagai and Oba) uses a static permittivity of 29 to 44 by axis.", "The band edges are HSE06's, by our DFT code, 3.7 eV apart. Aligned by the mean electrostatic potential, HSE06's valence-band top lies 0.49 eV below r²SCAN's, and its conduction-band bottom 0.40 eV above r²SCAN's, whose gap is 2.80 eV with the supercell's settings. These values leave out spin–orbit coupling, which narrows the ground state's gap by 0.18 eV. Unless it is said below, a deep level stays put while those edges move, so its depth changes by that edge's shift.", "Each charge's spin was chosen at a k-point that splits degenerate levels, and in PBEsol unless another came close there, so a higher one may be the true one. Only the nearest neighbours are listed, so longer bonds may be left out.", "The remaining notes are on the crystal's structure and ground state.", "With spin–orbit coupling a gap in r²SCAN is usually too narrow, so it needn't be nearer the real one than the gap without."], "caution": "Some of these results are doubtful; see the notes after them.", "values": {"stable_charges": null, "transition_levels": null, "formation_energy_with_fermi_level_at_valence_band_top_eV": null, "formation_energy_with_fermi_level_in_mid_gap_eV": null}, "structure": {"cell": {"a": 5.68, "b": 15.153, "c": 5.63, "beta": 92.21}, "sites": [["Bi", "4b", 0, 0.1612, 0], ["Bi", "4b", 0.0706, 0.3238, 0.4774], ["V", "2a", 0.0725, 0, 0.5125], ["V", "2a", 0.502, 0, 0.9422], ["O", "2a", 0.2795, 0, 0.119], ["O", "2a", 0.3731, 0, 0.6435], ["O", "2a", 0.9185, 0, 0.7546], ["O", "4b", 0.132, 0.3988, -0.0022], ["O", "4b", 0.3007, 0.2471, 0.2246], ["O", "4b", 0.3202, 0.2501, 0.7071], ["O", "4b", 0.4914, 0.4023, 0.3817]], "relaxed_in": "r²SCAN", "starting_structure": "a calculated one from the Alexandria database"}, "ground_state": {"method": "r²SCAN", "program": "our DFT code", "energy_above_hull_meV_per_atom": 17, "magnetic_order": "none"}, "notes_on_the_results": {"notes": ["The perfect crystal gains by a distortion that a defect or a carrier set off in another calculation, so it is probably unstable at 0 K, and these numbers are for the undistorted form.", "The defect's levels aren't settled, since at a charge of +3 and −3 the whole cell rearranged. Started from the same rearrangement, the perfect supercell gains nothing that matters in PBEsol, so the rearrangement is the defect's own, and reaches too far for this cell.", "The study goes on without counting those runs of the defect, so none of the numbers below is settled. As the Fermi level rises through the gap, the defect's charge goes from +2 to 0, then −1, then −2, then −5. (+2/0) lies 1.04 eV above the valence-band top and 2.65 eV below the conduction-band bottom. It takes more than one electron at once (negative U), and there the charge +1 lies 0.24 eV higher. (0/−1) lies 1.22 eV above the valence-band top and 2.47 eV below the conduction-band bottom. (−1/−2) lies 1.94 eV above the valence-band top and 1.76 eV below the conduction-band bottom. (−2/−5) lies 2.09 eV above the valence-band top and 1.61 eV below the conduction-band bottom. It takes more than one electron at once (negative U), and there the charge −3 lies 0.05 eV higher and −4 lies 0.69 eV higher with its hole self-trapped (and its self-interaction taken out).", "At a charge of −5, its 4 nearest O (at first 1.64 to 1.81 Å away) move by 0.2 to 0.8 Å outwards. At a charge of −2, with one unpaired electron and 91% of the atoms' spin on two O, one O atom nearby moves 1.8 Å, and then has 1 O at 1.34 Å, while one other O atom moves 1.0 Å towards the site. At a charge of −1, with two unpaired electrons and 91% of the atoms' spin on two O, one O atom nearby moves 1.4 Å towards the site, and then has 1 O at 1.24 Å, while 2 other O atoms move 0.8 to 1.0 Å. At a charge of 0, with one unpaired electron and 86% of the atoms' spin on two O, one O atom nearby moves 1.8 Å, into the empty site, and then has 2 O at 1.30 to 1.43 Å, while one other O atom moves 1.0 Å. At a charge of +2, with one unpaired electron and 92% of the atoms' spin on two O, one O atom nearby moves 1.5 Å, and then has 1 O at 1.33 Å, while 2 other O atoms move 0.8 to 1.5 Å towards the site, and 4 atoms have between them formed 2 O–O bonds of 1.24 to 1.33 Å.", "Formation energy, not settled: 2.91 eV with the Fermi level in mid-gap (1.45 eV at the valence-band top and −5.52 eV at the conduction-band bottom), under the conditions of growth that favour the defect most, with a chemical potential, counted from the element at 0 K, of −6.70 eV for V, in equilibrium with O₂ gas at 1000 K and 1 bar, solid BiVO₄ from the Materials Project and solid Bi₂₄V₂O₄₁ from the Materials Project. Under the conditions that favour it least, it costs 1.50 eV more. Where the energy is below zero, the defect would form until it had moved the Fermi level. These energies put the crystal 7 meV per atom above its competing phases of other formulas, which is within the functional's error, so it is taken as level with them, which narrows the chemical potentials' range or fixes them.", "At a charge of −2 the defect can capture a hole from the valence-band top, which frees 1.94 eV. Its luminescence isn't settled, since its levels aren't, so these numbers are only for information. The atoms then move, by 7.4 amu^½ Å in mass-weighted distance, and give 1.02 eV to phonons, so the emission peaks at 0.92 eV. Of that relaxation, 0.26 eV is the correction for the cell's size, mostly for the ions' polarisation beyond it. The motion and its forces are only those within the cell. By the forces that set off that motion, the phonons' mean energy is 57 meV, and so the Huang–Rhys factor is 18. That makes the band 0.57 eV wide at half its height in the cold, and 0.63 eV at 300 K. The two states' parabolas cross 0.21 eV up, which is the classical barrier to capture without light. Any error in HSE06's gap passes into these energies.", "At a charge of +3, +2, +1, 0, −1, −3 and −5 at least one starting structure didn't settle, or rearranged the whole cell, and is left out. It didn't settle on every site, so a lower one may have been missed. At a charge of −3 or above, the vacancy's holes can bond the anions around it in many ways. So further starting structures brought those anions together, or moved one towards the empty site. The most promising new structures, if any, were also relaxed in r²SCAN, and count where it finds them clearly lower. A still lower one isn't ruled out. At a charge of −5 the correction for the cell's size is 1.4 eV. It takes the charge as a point, and hasn't been tested here at so high a charge, so what rests on that state is less sure than usual.", "These further numbers aren't settled. States at a charge of +3 and −3 aren't counted, since the whole cell rearranged. If they are counted, then by r²SCAN's own states, at +3, +2, +1, 0, −1, −2, −3, −4 and −5, without the trapped one, (+3/+2) lies 0.35 eV above the valence-band top, (−2/−3) lies 1.63 eV below the conduction-band bottom and (−3/−5) lies 1.60 eV below the conduction-band bottom.", "The remaining notes are on the crystal's structure and ground state.", "The crystal's relaxation moved far from the starting structure.", "Such an estimate is often off by about 10 meV per atom. The estimate rests on a structure that a learned potential relaxed, and DFT didn't.", "Another structure of this formula, one from the Materials Project in space group P2_1/c, lies 11 meV per atom below the crystal.", "Without spin–orbit coupling, a wide gap in r²SCAN of an oxide of Bi is typically within about 10% of the measured edge of absorption."]}, "run_times": {"this_property": ["Our DFT code, r²SCAN single point (17 atoms, 36 k-points): 12 s on 4 vCPUs (AMD EPYC).", "Our DFT code, HSE06 single point with band energies (17 atoms, 36 k-points, bands at 4 k-points): 94 s on 16 vCPUs (AMD EPYC).", "Our DFT code, r²SCAN single point with band energies (17 atoms, 90 k-points, bands at 4 k-points): 34 s on 4 vCPUs (AMD EPYC).", "Our DFT code, r²SCAN DFPT Γ-point phonons, permittivity and Born charges with their ground state (17 atoms, 75 k-points, further k-points of its own for the field's response): 86 s on 16 vCPUs (AMD EPYC).", "pydefect, finite-size charge corrections, 88 runs: 2 to 8 s each on 4 vCPUs (AMD EPYC), summing to 4.7 min.", "Its runs, timed or not, include those on the perfect crystal, and any on an element, but not those behind its hull of competing phases."]}}